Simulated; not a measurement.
{"step": "SiClI2* → SiI2* + Cl*", "face": "TiSi(210)", "about": "Part of a network of reactions for the thermal atomic layer deposition of TiSi on itself. The slab was cut from the crystal at rev-vdW-DF2's lattice (a = 6.520, b = 3.632, c = 4.994 Å), and is 8.2 Å thick, with its lowest 56% of atoms held and Si outermost. In rev-vdW-DF2 it had the lowest surface energy of 38 endings of 9 low-index faces that aren't polar, each in its smallest cell, at chemical potentials midway between those of the film's equilibria with its two neighbouring solids. In rev-vdW-DF2's tests of this slab with Cl, CO and an adatom, a finer k-mesh than the energies' moved an energy of adsorption by up to 0.005 eV (0.3%), a wider cell (where the site was the same) by 0.006 eV (0.4%), and more held layers by 0.03 eV (1.6%), where the percentages are of those energies' mean size.", "method": "Plane-wave PAW DFT in our DFT code. rev-vdW-DF2 made the structures and vibrations, from starts that learned potentials proposed, and r²SCAN+rVV10, optB88-vdW and RPBE are single points on those structures. optB88-vdW is close kin to rev-vdW-DF2, so their agreement shows little, and RPBE has no dispersion, so it binds large fragments too weakly. A star marks what is adsorbed. Each fragment is alone in its cell on a clean face, where a film that grows is crowded and rough. Energies are electronic, with no zero-point energy unless they say so. The slab is Ti32Si32, with its lowest 36 atoms held, in a cell of 0.97 nm² by 25 Å, with a dipole correction. Its k-mesh is 2×2 shifted for structures and 3×3 shifted for energies, which are extrapolated from a Gaussian smearing of 0.2 eV. Each energy had a search for lower electronic states. rev-vdW-DF2's also tested for a magnet, and the other methods have spin only where it found one. Wavenumbers are with the slab held still, so by the reduced mass the stretch of a bond to one of its atoms is too low, by up to about half where that atom is much the lighter. Reactants and products are each at their lowest found, and apart, from runs that aren't among those timed here. Atoms count as bonded within 1.22 times the sum of their covalent radii plus 0.1 Å, and hollows of different stacking aren't told apart.", "search": "The learned potential PET-MAD began 18 scans and 40 guesses with the bonds half made, and refined the lowest, which it also tried at 24 other places. Another learned potential climbed from 32 copies of the lowest tops. DFT tried 4 of the lowest paths, and a lower one may exist. Moves between sites and conformers are taken to be faster than the step. One calculator jumped between all these structures, which is the likely cause of any warning on its trajectory's energy.", "known_errors": ["Against 15 barriers of small molecules on Ru, Rh, Ir and NiAl, derived from measurements (three are those of functionals that match molecular beams, one of them RPBE), the mean absolute error was 0.41 eV (46% of the mean size) in rev-vdW-DF2, 0.50 (55%) in r²SCAN+rVV10, 0.35 (39%) in optB88-vdW and 0.16 (18%) in RPBE. On average rev-vdW-DF2 put the 7 from the gas 0.56 eV (77%) too low, the 5 splittings on the surface 0.29 eV (31%) too low and the 3 recombinations 0.28 eV (22%) too high. In rev-vdW-DF2, 29 differences between them of over 0.2 eV (0.87 on average) were 58% off, and 86% had the right sign. So rev-vdW-DF2 missed our pass mark (0.2 eV and 25%, with differences under 50% off and 85% right in sign). RPBE met it. Trends between faces are barely tested. No measured case had a halogen, a precursor or a large ligand, or was on Mo or a silicide.", "A random 162 steps were searched again on PET-MAD alone, about three times as hard and from another seed. In rev-vdW-DF2 its top was over 0.1 eV lower (about 14% of a typical barrier) in 24, and that much higher in 11. Only 10 of the lower ones were converged saddles that lead to the products, and those were at most 0.5 eV lower.", "As a test of the program alone, VASP made r²SCAN+rVV10 single points on the same structures for 1099 steps of smaller fragments without spin. Its barriers differed from our DFT code's by a mean 0.004 eV (0.6% of their mean size), and by at most 0.03."], "outcome": "On the lowest proposed path DFT couldn't converge this step's saddle, so the barrier is only an estimate, which may be too high or too low. The top is no stationary point: DFT relaxed it with its reacting coordinates held where PET-MAD's path was highest, and with springs on any other bond within the adsorbate that was about to part. ", "reaction_energy_eV": {"rev-vdW-DF2": -0.24, "r²SCAN+rVV10": -0.17, "optB88-vdW": -0.2, "RPBE": -0.06, "range": "0.18 eV, 107% of their mean size (0.07 eV without RPBE)", "signs": "agree"}, "in_rev-vdW-DF2": {"apart": {"SiClI2*": "Si to 1 Ti; I to 1 Ti (×2)", "Cl*": "Cl to 1 Ti", "SiI2*": "I to 1 Ti; Si to 1 Si and 2 Ti; I to 2 Ti"}, "at_the_top": {"bonds_to_the_slab_Å": {"Cl1–Ti(s)": [2.35], "Si2–Ti(s)": [2.49], "I3–Ti(s)": [2.8], "I4–Ti(s)": [2.77]}, "own_bonds_Å": {"Si2–I3": 2.74, "Si2–I4": 3.0}, "bader_charge_e": -1.05, "bader_charges_e": {"Cl1": -0.6, "Si2": 0.36, "I3": -0.38, "I4": -0.43}, "work_function_eV": {"clean": 4.59, "with_it": 5.05}, "d_band_centre_of_the_bonded_atoms_when_clean_eV": 1.02, "largest_move_of_a_slab_atom_Å": 0.29, "wavenumbers_cm-1": "92i 29 33 40 52 75 86 92 106 138 244 265", "structure_Å": "Cl1 0.00 0.00 2.19; Si2 0.43 2.70 1.58; I3 -2.03 3.47 2.52; I4 3.23 3.27 2.50; Ti(s) 0.09 -0.36 -0.13; Ti(s) 0.71 2.75 -0.89; Ti(s) -2.16 4.02 -0.23; Ti(s) 3.85 2.96 -0.18"}}, "notes": ["Another path has a saddle in rev-vdW-DF2, at +1.14 eV from this top."], "run_times": ["a search for a fragment's poses with the learned potential PET-MAD (68 atoms): 394 s on 16 vCPUs (Intel Xeon).", "a search for a step's saddles with the learned potential PET-MAD (68 atoms): 984 s on 16 vCPUs (AMD EPYC).", "rev-vdW-DF2 search for a saddle and its ends in our DFT code, with the learned potential PET-MAD choosing the steps, 2 runs (68 atoms): 290 to 830 s each on 16 vCPUs (AMD EPYC, Intel Xeon).", "rev-vdW-DF2 relaxation of a slab in our DFT code (64 atoms): 52 s on 16 vCPUs (Intel Xeon).", "rev-vdW-DF2 single point on a slab in our DFT code, with a search for lower electronic states, 3 runs (64 to 68 atoms): 60 to 694 s each on 16 vCPUs (AMD EPYC, Intel Xeon).", "r²SCAN+rVV10 single point on a slab in our DFT code, with a search for lower electronic states, 2 runs (64 to 68 atoms): 155 to 346 s each on 16 vCPUs (AMD EPYC, Intel Xeon).", "optB88-vdW single point on a slab in our DFT code, with a search for lower electronic states, 2 runs (64 to 68 atoms): 28 to 72 s each on 16 vCPUs (AMD EPYC, Intel Xeon).", "RPBE single point on a slab in our DFT code, with a search for lower electronic states, 2 runs (64 to 68 atoms): 23 to 32 s each on 16 vCPUs (AMD EPYC, Intel Xeon).", "searches for saddles and their ends with a learned potential, and not DFT (68 atoms): 16 s on one shared H100.", "rev-vdW-DF2 force constants of an adsorbate by finite differences in our DFT code (68 atoms): 188 s on 16 vCPUs (AMD EPYC)."]}